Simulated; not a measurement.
{"formula": "YbHfO3", "space_group": "Pnma", "property": "electric field gradients and quadrupole couplings", "method": {"name": "r²SCAN", "program": "dft", "known_error": "In our tests on 74 crystals, 83 quadrupole couplings of various elements lay typically 10% from the measured ones, and within 25% four times in five, though small ones can be far off."}, "notes": ["The gradients are for atoms at rest. Vzz is the tensor's principal value of largest size. A coupling is the size of eQVzz/h, for the isotope's tabulated quadrupole moment Q (Stone, IAEA, INDC(NDS)-0833, 2021). A site's number counts its element's sites in the structure's order.", "Spin–orbit coupling is left out, which can move the gradients at and beside Yb and Hf. In our tests it moved some heavy elements' by next to nothing, and Bi's in Bi₂Se₃ by over half.", "The remaining notes are on the crystal's structure and ground state.", "r²SCAN binds trivalent Yb too weakly, by about 0.6 eV for each Yb atom beyond its usual error, and divalent YbCl₂ by 0.4, in our tests against measurement.", "r²SCAN puts ytterbium's filled 4f states too high, so the real gap may be much wider than r²SCAN's.", "With spin–orbit coupling a gap in r²SCAN is usually too narrow, so it needn't be nearer the real one than the gap without."], "caution": "Some of these results are doubtful; see the notes after them.", "values": {"sites": {"Yb": {"Vzz_1e21_V_per_m2": null}, "Hf": {"Vzz_1e21_V_per_m2": 5.62, "asymmetry": 0.86, "isotope": "177Hf", "quadrupole_coupling_size_MHz": 458, "highest_NQR_line_MHz": 90.3}, "O1": {"Vzz_1e21_V_per_m2": -0.68, "asymmetry": 0.15, "Vzz_axis": "at 73° to its shortest bond (to Hf)", "isotope": "17O", "quadrupole_coupling_size_MHz": 0.42, "highest_NQR_line_MHz": 0.125}, "O2": {"Vzz_1e21_V_per_m2": 1.35, "asymmetry": 0.71, "Vzz_axis": "at 85° to its shortest bond (to Hf)", "isotope": "17O", "quadrupole_coupling_size_MHz": 0.834, "highest_NQR_line_MHz": 0.232}}}, "structure": {"cell": {"a": 5.761, "b": 7.962, "c": 5.538}, "sites": [["Yb", "4c", 0.0584, 0.25, 0.4826], ["Hf", "4a", 0, 0, 0], ["O", "4c", 0.4603, 0.25, 0.6115], ["O", "8d", 0.2011, 0.5588, 0.6972]], "relaxed_in": "r²SCAN", "starting_structure": "a calculated one from the Alexandria database"}, "ground_state": {"method": "r²SCAN", "program": "dft", "energy_above_hull_meV_per_atom": 0, "magnetic_order": "none"}, "notes_on_the_results": {"notes": ["In 10²¹ V/m², Vzz comes out as −13.8 (asymmetry 0.54) at Yb. That isn't given as a value, since the f shell may be partly filled, and this calculation can't be relied on for which of its orbitals are filled.", "By Löwdin's projections, O1's p orbital along the axis of Vzz holds 1.68 electrons, and the two across it 1.66 each on average; O2's p orbital along the axis of Vzz holds 1.65 electrons, and the two across it 1.67 each on average. These counts move charge from anions to cations, so they compare only between sites with like neighbours, and to about 0.03 electron. In our tests an imbalance of under 0.2 electron followed the gradient poorly.", "Where the asymmetry is near 1, Vzz's sign and axis say little.", "The remaining notes are on the crystal's structure and ground state.", "Learned potentials relaxed some other structures of this formula and put them higher, and DFT didn't calculate them, so one may still be lower.", "The ground state's band edges weren't searched for again with spin–orbit coupling, so its gap with that may be too wide."]}, "run_times": {"this_property": ["r²SCAN single point with electric field gradients (20 atoms, 150 k-points): 35 s on 4 vCPUs (Intel Xeon).", "r²SCAN single point (20 atoms, 150 k-points): 52 s on 4 vCPUs (Intel Xeon).", "Together these used 5.8 vCPU-minutes."]}}